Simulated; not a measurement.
{"formula": "ZnGeO3", "space_group": "R3c", "property": "surface energy and band edges", "of": {"face": "(0 1 -1 2)", "terminations": ["O, with Zn at 0.22 Å beneath it as cut", "O, with Ge at 0.33 Å beneath it as cut"]}, "method": {"name": "r²SCAN on a slab", "program": "dft"}, "notes": ["The cut breaks 7.6 Ge–O (1.87 Å) and 7.6 Zn–O (1.97 Å) bonds per nm², for the two new faces together.", "The slab's two sides differ, so its energy and stress are their means, and any pair of numbers is in the order of the terminations.", "The slab is bare and stoichiometric. A learned potential (PET-OMat) chose its cut.", "The remaining notes are on the crystal's structure and ground state.", "The gap of an oxide of Zn, Cd, In or tetravalent Sn in r²SCAN is often half the real one."], "caution": "Some of these results are doubtful; see the notes after them.", "structure": {"cell": {"a": 5.016, "c": 13.051}, "sites": [["Zn", "6a", 0, 0, 0], ["Ge", "6a", 0, 0, 0.2238], ["O", "18b", 0.0542, 0.345, 0.2967]], "relaxed_in": "r²SCAN", "starting_structure": "a calculated one from the Open Quantum Materials Database", "slab": {"atoms": 50, "thickness_A": 18.1, "surface_cell": {"a": 5.02, "b": 5.23, "gamma": 90.0}}}, "values": {"mean_surface_energy_J_per_m2": null, "ionisation_energy_eV": null, "electron_affinity_eV": null}, "ground_state": {"method": "r²SCAN", "program": "dft", "energy_above_hull_meV_per_atom": 81, "magnetic_order": "none"}, "notes_on_the_results": {"notes": ["As cut, the slab has an electric field inside, from a polar cut or from charge that passes between its sides, and it wasn't relaxed. Another termination of this face needn't have one. Such a field tilts a slab's levels, and makes its energy depend on its thickness. So its figures are unreliable, and none is given as a value.", "The remaining notes are on the crystal's structure and ground state.", "Another structure of this formula, one from the Materials Project in space group R-3, lies 65 meV per atom below the crystal."], "on_the_method": {"known_error": "None applies, since it gives no value."}}, "run_times": {"this_property": ["The learned potential PET-OMat, first guess at the structure, which DFT may not use (10 atoms): 9 s on 4 vCPUs (Intel Xeon).", "The learned potential PET-OMat, screening and relaxations of candidate slabs, 6 runs (at most 128 atoms): from 74 s (1 face) to 7.0 min (13 faces) on 16 vCPUs (AMD EPYC), summing to 15 min.", "r²SCAN relaxation in a fixed cell, 2 runs (12 k-points, cell with vacuum): 35 s (50 atoms, 7 steps) and 44 s (70 atoms, 8 steps) on 16 vCPUs (AMD EPYC).", "r²SCAN single point, 14 runs: from 14 s (50 atoms, 12 k-points, cell with vacuum) to 7.0 min (110 atoms, 56 k-points, cell with vacuum) on 16 vCPUs (AMD EPYC), summing to 23 min.", "r²SCAN single point, 6 runs: from 8 s (10 atoms, 112 k-points) to 25 s (50 atoms, 6 k-points, cell with vacuum) on 4 vCPUs, summing to 79 s.", "r²SCAN single point with band energies (70 atoms, 12 k-points, bands at 29 k-points, cell with vacuum): 97 s on 16 vCPUs (Intel Xeon).", "r²SCAN single point with band energies, 2 runs (10 atoms, bands at 1 k-point): 6 s (98 k-points) and 6 s (4×4×4 k-mesh) on 4 vCPUs (AMD EPYC).", "HSE06 single point (10 atoms, 98 k-points): 9 s on 16 vCPUs (Intel Xeon).", "HSE06 single point (50 atoms, 6 k-points, cell with vacuum): 5.8 min on 16 vCPUs (Intel Xeon).", "Together these used 13 vCPU-hours.", "These runs were for 5 cuts of its faces together."]}}